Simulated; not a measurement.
{"formula": "Ca3(SeO4)(TeO3)2", "space_group": "P2_1", "property": "piezoelectric response", "method": {"name": "r²SCAN, from the Berry phases and stresses of strained cells, the Born charges and the vibrations at Γ, at 0 K", "program": "dft", "known_error": "In our tests of r²SCAN on three crystals like wurtzite, d₃₃ was 2 to 20% from the measured one, and a soft crystal's coefficients, or those whose electrons' and atoms' parts largely cancel, can be much further off."}, "notes": ["The coefficients are the independent ones of one domain, in Voigt's notation, with x along a and y in the plane of a and b. e is for a held strain, and d for a free crystal. Both change sign in the inverted crystal.", "The values leave out spin–orbit coupling.", "The remaining notes are on the crystal's structure and ground state.", "The gap in r²SCAN is typically 20 to 30% too narrow, by our tests."], "caution": "Some of these results are doubtful; see the notes after them.", "values": {"largest_longitudinal_e_C_per_m2": 0.24, "largest_longitudinal_d_pC_per_N": null, "largest_shear_d_pC_per_N": null, "size_of_hydrostatic_d_pC_per_N": 3.6, "largest_longitudinal_g_mV_m_per_N": null, "largest_thickness_coupling_k2_percent": 1.7, "largest_shear_thickness_coupling_k2_percent": null, "largest_clamped_film_e31f_C_per_m2": null, "largest_harvesting_figure_GPa": null, "e_C_per_m2": {"e14": 0.12, "e16": 0.19, "e21": 0.21, "e22": 0.01, "e23": 0.09, "e25": 0.01, "e34": 0.09, "e36": 0.0}, "d_pC_per_N": null, "elastic_constants_GPa": {"C11": 54.7, "C12": 21.8, "C13": 35.6, "C22": 114, "C23": 38.2, "C33": 99.7, "C44": 30.9, "C55": 23.2, "C66": 4.6, "C15": -8.7, "C25": -4.7, "C35": -2.8, "C46": -4.3}}, "structure": {"cell": {"a": 8.39, "b": 5.62, "c": 11.168, "beta": 108.38}, "sites": [["Ca", "2a", 0.0094, 0, 0.1328], ["Ca", "2a", 0.0405, 0.4331, 0.3934], ["Ca", "2a", 0.3239, 0.4759, 0.1996], ["Te", "2a", 0.2649, 0.9856, 0.952], ["Te", "2a", 0.2945, 0.9595, 0.4346], ["Se", "2a", 0.3498, 0.4757, 0.7196], ["O", "2a", 0.0863, 0.8832, 0.8157], ["O", "2a", 0.123, 0.063, 0.4944], ["O", "2a", 0.1607, 0.2282, 0.0181], ["O", "2a", 0.1787, 0.7299, 0.3176], ["O", "2a", 0.2134, 0.3708, 0.7843], ["O", "2a", 0.2139, 0.753, 0.0541], ["O", "2a", 0.252, 0.5935, 0.5806], ["O", "2a", 0.2411, 0.2015, 0.3126], ["O", "2a", 0.4662, 0.6826, 0.8113], ["O", "2a", 0.4688, 0.2561, 0.6997]], "relaxed_in": "r²SCAN", "starting_structure": "a calculated one from the Open Quantum Materials Database"}, "ground_state": {"method": "r²SCAN", "program": "dft", "energy_above_hull_meV_per_atom": 21, "magnetic_order": "none"}, "notes_on_the_results": {"notes": ["Strain coefficients, for a free crystal, as calculated but too unsure to count: d₁₄ = 10.9, d₁₆ = 50.5, d₂₁ = 4.8, d₂₂ = −0.6, d₂₃ = −0.6, d₂₅ = 1.9, d₃₄ = 3.4 and d₃₆ = 3.2 pC/N.", "The longitudinal e is largest in size along (x, y, z) = (0.77, 0.58, 0.27), at +0.24 C/m². Of that, +0.02 comes from the electrons with the atoms held, and +0.22 from the atoms' shifts.", "A plate's most nearly longitudinal thickness vibration has a coupling k² of up to 1.7%, with the plate's normal along (x, y, z) = (0.83, 0.51, 0.23). Along it, the static permittivity with the cell held is 8.4, and the stiffness against stretching is 46 GPa. A shear thickness vibration's k² is too unsure to count as a result, since a small error in the forces would change it by more than a quarter.", "A clamped film's transverse coefficient e₃₁,f is too unsure to count as a result, since a small error in the forces would change it by more than a quarter.", "The strain coefficients d are too unsure to count one by one, since together they would change by more than a quarter with C₁₁, C₂₂, … C₆₆ each 1 GPa stiffer and the vibrations stiffer by their likely error. Most of that change comes from the vibrations, the lowest of which is at 59 cm⁻¹. So stiffened, the largest longitudinal d would be 9.7 pC/N, a plate's largest voltage coefficient g would be 125 mV m/N and the largest shear coefficient would be 20.9 pC/N. The hydrostatic coefficient, which is the polarisation that an equal pressure on all sides gives, is less sensitive, and is 3.6 pC/N in size. For a field along the polar axis, in whichever sense gives the larger result, the least of the three principal strain coefficients is −0.7 pC/N. That is no further from zero than its error of 0.8 pC/N, so its sign isn't settled.", "Those oversensitive figures came out as follows: the shear k² 13.8%, e₃₁,f 0.57 C/m², e₃₁,f²/ε 4.5 GPa, the largest longitudinal d 21.6 pC/N, a plate's largest g 258.6 mV m/N and the largest shear coefficient 51.5 pC/N."]}, "run_times": {"this_property": ["r²SCAN DFPT Γ-point phonons, permittivity and Born charges with their ground state (32 atoms, 24 k-points, further k-points of its own for the field's response): 2.0 min on 16 vCPUs (AMD EPYC).", "r²SCAN single point with Berry-phase polarisation, 9 runs (32 atoms, 45 k-points): 8 to 32 s each on 16 vCPUs, summing to 2.6 min.", "Together these used 74 vCPU-minutes."]}}